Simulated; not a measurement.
{"formula": "YTa2Pd9", "space_group": "P4/mmm", "property": "relaxed structure and formation energy", "method": {"name": "r²SCAN", "program": "dft", "known_error": "On alloys and other crystals with few anions or none in our tests, it missed measured formation enthalpies by 0.05 eV per atom and volumes by 1.5% on average. Its competing phases and elements may have used any of our builds. Put on one zero, their energies agreed within 0.13 meV per atom in nine of ten, but about one magnetic run in fifty ended in another state."}, "notes": ["A learned potential took the relaxation's first steps, and DFT finished it. No distortion of lower symmetry was looked for, except any that an order of spins or orbitals brings, so the crystal may be unstable against one.", "The values with spin–orbit coupling rest on a further run, with no atom moved and the spins started along c. All the others leave it out.", "The hull is built from a list of measured and predicted phases of these elements, in the same method. Most of those were relaxed by a learned potential and then loosely by DFT, which in a few left the potential's cell as it was.", "In our tests the cohesive energies of 22 transition metals missed by 0.4 eV per atom on average, and a compound carries its elements' errors in proportion.", "The states at the Fermi level are averaged over about 0.1 eV.", "A label such as Pd1 counts that element's sites, in the structure's order.", "The formation energy is relative to hcp Y (ferromagnetic in r²SCAN, unlike the real metal; the moments lower that metal by about 40 meV per Y atom), bcc Ta and fcc Pd (ferromagnetic in r²SCAN, unlike the real metal; the moments lower that metal by about 10 meV per Pd atom).", "Our list of phases has no other structure of this formula, so none was compared."], "caution": "Some of these results are doubtful; see the notes after them.", "values": {"formation_energy_eV_per_atom": -0.546, "energy_above_hull_meV_per_atom": 77, "cohesive_energy_eV_per_atom": 5.29, "band_gap_eV": 0.0, "states_at_fermi_level_per_eV_per_atom": 0.83, "unenhanced_sommerfeld_coefficient_mJ_per_K2_per_mol_of_atoms": 1.96, "density_g_per_cm3": 12.29, "volume_Å3_per_atom": 15.85, "magnetic_order": "ferromagnetic", "kind_of_order_is_decided_in_this_method": false, "net_moment_μB_per_formula_unit": 0.79, "formation_energy_with_spin_orbit_eV_per_atom": -0.549, "band_gap_with_spin_orbit_eV": 0.0, "dimensions_of_bonding": 3, "is_polar": false, "nearest_neighbours_Å": {"Ta–Pd": 2.71, "Pd–Pd": 2.76, "Y–Pd": 2.81}, "neighbours": {"Y": "12 Pd (4 at 2.81 and 8 at 2.94 Å) [cuboctahedron]", "Ta": "12 Pd (4 at 2.71 and 8 at 2.82 Å) [cuboctahedron]", "Pd1": "4 Y at 2.81 Å and 8 Pd at 2.94 Å [cuboctahedron]", "Pd2": "8 Pd (4 at 2.76 and 4 at 2.81 Å) and 4 Ta at 2.82 Å [cuboctahedron]", "Pd3": "8 Pd (4 at 2.76 and 4 at 2.78 Å) and 4 Ta at 2.82 Å [cuboctahedron]", "Pd4": "2 Ta at 2.71 Å, 8 Pd (2 at 2.78, 4 at 2.81 and 2 at 2.94 Å) and 2 Y at 2.94 Å [cuboctahedron]"}, "shortest_distances_of_other_pairs_Å": {"Y–Y": 3.98, "Ta–Ta": 3.98}, "lowest_mixture_of_other_formulas": [{"formula": "TaPd3", "space_group": "I4/mmm", "share_of_atoms": 0.5, "formation_energy_eV_per_atom": -0.481, "structure_is_from": "the Materials Project"}, {"formula": "Y2TaPd9", "space_group": "P4/mmm", "share_of_atoms": 0.5, "formation_energy_eV_per_atom": -0.765, "structure_is_from": "Alexandria"}], "energy_above_that_mixture_meV_per_atom": 77}, "structure": {"cell": {"a": 3.979, "c": 12.014}, "sites": [["Y", "1a", 0, 0, 0], ["Ta", "2g", 0, 0, 0.3334], ["Pd", "1c", 0.5, 0.5, 0], ["Pd", "2e", 0, 0.5, 0.5], ["Pd", "2h", 0.5, 0.5, 0.3409], ["Pd", "4i", 0, 0.5, 0.1798]], "relaxed_in": "r²SCAN", "before_relaxation": {"source": "a calculated one from the Alexandria database", "space_group": "P4/mmm", "cell": {"a": 4.017, "c": 12.113}, "sites": [["Y", "1a", 0, 0, 0], ["Ta", "2g", 0, 0, 0.3335], ["Pd", "1c", 0.5, 0.5, 0], ["Pd", "2e", 0, 0.5, 0.5], ["Pd", "2h", 0.5, 0.5, 0.3407], ["Pd", "4i", 0, 0.5, 0.18]]}}, "notes_on_the_results": {"notes": ["The magnetic order is undecided, since the lowest states are too close to rank with confidence. DFT often gives a metal weak moments that the real one lacks, so this one's may not be real.", "Its states at the Fermi level have no value with spin–orbit coupling, since the ground state and the further runs with it and without it don't all have the same net moment, which may or may not be the coupling's doing."]}, "run_times": {"relaxation_and_ground_state": ["The learned potential PET-MAD, first guess at the structure, which DFT may not use (12 atoms): 12 s on 4 vCPUs (Intel Xeon).", "r²SCAN single point, 9 runs (12 atoms): from 10 s (243 k-points, light settings) to 97 s (243 k-points, spin-polarised, light settings) on 4 vCPUs (Intel Xeon), summing to 4.7 min.", "r²SCAN single point, 11 runs (spin-polarised): from 13 s (24 atoms, 98 k-points, light settings) to 2.2 min (24 atoms, 128 k-points, light settings) on 16 vCPUs (Intel Xeon), summing to 9.1 min.", "r²SCAN relaxation (12 atoms, 196 k-points, spin-polarised, 5 steps): 22 s on 16 vCPUs (Intel Xeon).", "r²SCAN single point with band energies (12 atoms, 486 k-points, bands at 126 k-points, spin-polarised): 54 s on 16 vCPUs (Intel Xeon).", "r²SCAN single point with density of states, 2 runs (12 atoms, 150 k-points, 1,200-point k-mesh for the density of states, spin-polarised): 25 to 33 s each on 16 vCPUs (Intel Xeon).", "r²SCAN+SOC single point with density of states (12 atoms, 150 k-points, 1,200-point k-mesh for the density of states): 66 s on 16 vCPUs (Intel Xeon).", "Together these used 3.6 vCPU-hours."]}}